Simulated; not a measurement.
{"material": "K₀.₅Ag₀.₅Nb₀.₇₅Sb₀.₂₅O₃/NaNb₀.₅Sb₀.₅O₃ on K₀.₅Ag₀.₅Nb₀.₇₅Sb₀.₂₅O₃(001)", "family": "junctions of perovskite oxides", "design": {"substrate": "K0.5Ag0.5Nb0.75Sb0.25O3", "face": "001", "first": "K0.5Ag0.5Nb0.75Sb0.25O3", "second": "NaNb0.5Sb0.5O3"}, "junction": "K₀.₅Ag₀.₅Nb₀.₇₅Sb₀.₂₅O₃/NaNb₀.₅Sb₀.₅O₃ on K₀.₅Ag₀.₅Nb₀.₇₅Sb₀.₂₅O₃(001)", "structure": "perovskite", "substrate": "K₀.₅Ag₀.₅Nb₀.₇₅Sb₀.₂₅O₃", "face": "(001)", "method": {"program": "dft", "version": "0.2.0 for most permittivities and relaxations of superlattices", "settings": "PAW at 520 eV. Each layer is relaxed in r²SCAN as a strained bulk crystal. Its band edges are those of a dielectric-dependent hybrid, which is PBE0 with its share of exact exchange set once to the inverse of the layer's electronic permittivity in r²SCAN. r²SCAN adds the shifts from a finer k-mesh and from spin–orbit coupling. The potentials at the atoms of an r²SCAN superlattice line up the two layers, whose middles are held while the interfaces relax, and the barriers are the mean of its two interfaces'."}, "check_against_measurements": {"summary": "The barrier for holes was compared with five measured junctions (Schafranek et al., 2011; Treske et al., 2015; Baniecki et al., 2017; Kim et al., 2019; Hoffmann et al., 2026), which are too few for a verdict. Two of the five are photoemission values that their authors think 0.3 and 0.4 eV too small, and two more junctions were left out since laboratories disagree. Its mean error was 0.58 eV in a value, more than the measured values' mean size of 0.34 eV, and 0.43 eV in a change between two junctions, which beats predicting no change (0.73 eV) only through one of the five. Two barriers calculated as 1.1 eV were measured as 0.16 and 0.30 eV, and one calculated as −0.54 eV as 0.15 eV. HSE06, which hadn't been chosen beforehand, did better on the same five, with 0.37 eV in a value and 0.16 eV in a change. The barrier for electrons did worse than predicting no change, with a mean error of 1.2 eV on six junctions, whose values were derived from valence offsets and gaps, or from tunnelling fits that their authors call underestimates (Kim et al., 2017 and 2019; Cho et al., 2021). Alloys and the gaps are unchecked.", "properties": {"barrier for holes": {"bar": "missed, with too few cases, an error in a change of 0.43 eV, against a bar of 0.35 and 0.73 for predicting no change, and an error in a value of 0.58 eV, against a bar of 0.17", "least_change_taken_as_resolved": "0.75 eV"}}, "failed": {"barrier for electrons": "an error in a change of 0.83 eV, against a bar of 0.13 and 0.27 for predicting no change"}}, "warnings": "An alloy is one small ordered cell, the interfaces are undoped, and the atoms don't vibrate. Whether a layer could be grown, or would relax its strain, separate or take another structure, is untested. Each bulk layer keeps a centre of inversion, so a ferroelectric is calculated unpolarised. The superlattice's free planes can polarise. In five junctions with a titanate, barring their moves in the plane changed the r²SCAN line-up by up to 0.05 eV. Relaxed in the DFT code's r²SCAN, eleven alloys' lattice constants lay from 0.1% below to 0.8% above the interpolated ones, so an alloy's strains can be out by that much. Two B cations in equal amounts are in rock-salt order, whose gap may be far from a random alloy's. The layers share an AO plane at one interface and a BO₂ plane at the other, and the barriers are the mean of the two. Those planes leave no charge even where the cations' valences differ, so any electron gas is left out.", "definitions": "The barrier for electrons is the second layer's conduction edge less the first's, and that for holes is the first's valence edge less the second's. Of the four methods, the last is the result, and the only one that the check against measurements speaks of. The substrate only sets the lattice in the plane. Strain is positive under tension, against a lattice that in an alloy is interpolated linearly between calculated ones.", "barriers_from_the_first_layer_into_the_second_eV": {"r²SCAN": {"electrons": 0.709, "holes": 0.199}, "HSE06": {"electrons": 0.762, "holes": 0.198}, "dielectric-dependent hybrid": {"electrons": 0.864, "holes": 0.477}, "that hybrid with spin–orbit coupling": {"electrons": 0.869, "holes": 0.525}}, "calculated_alignment": "straddling (type I)", "layers": [{"material": "K₀.₅Ag₀.₅Nb₀.₇₅Sb₀.₂₅O₃", "is_an_ordered_model_of_an_alloy": true, "strains_along_the_cell_vectors_in_the_plane_percent": [0.0, 0.0], "principal_strains_in_the_plane_percent": [0.0, 0.0], "strain_along_the_growth_percent": 0.35, "mean_bonds_A": {"Nb–O": 1.984, "Sb–O": 1.981}, "mean_B_O_B_angles_degrees": {"in the plane": 173.5, "across the plane": 172.5}, "electronic_permittivity_r2scan": 5.5, "share_of_exact_exchange": 0.182, "orbitals_of_the_edges_r2scan": {"valence": {"O 2p": 0.462, "Ag 4d": 0.537}, "conduction": {"Nb 4d": 0.986, "Ag 4d": 0.012}}, "gap_eV": {"r²SCAN": 1.907, "HSE06": 2.851, "dielectric-dependent hybrid": 3.018, "that hybrid with spin–orbit coupling": 2.969}, "structure_before_relaxing_A": {"symbols": ["O", "O", "O", "O", "O", "O", "O", "O", "O", "O", "O", "O", "Nb", "Nb", "Nb", "Sb", "K", "Ag", "K", "Ag"], "cell": [[5.593, 0.0, 0.0], [0.0, 5.593, 0.0], [0.0, 0.0, 7.91]], "positions": [[1.258425, 1.538075, -0.197742], [4.054925, 1.258425, 0.197742], [1.538075, 4.334575, -0.197742], [4.334575, 4.054925, 0.197742], [0.279661, 0.0, 1.9775], [2.516839, 2.7965, 1.9775], [1.258425, 1.538075, 4.152742], [4.054925, 1.258425, 3.757258], [1.538075, 4.334575, 4.152742], [4.334575, 4.054925, 3.757258], [-0.279661, 0.0, 5.9325], [3.076161, 2.7965, 5.9325], [0.0, 0.0, 0.0], [2.7965, 2.7965, 0.0], [0.0, 0.0, 3.955], [2.7965, 2.7965, 3.955], [2.7965, 0.0, 1.9775], [0.0, 2.7965, 1.9775], [2.7965, 0.0, 5.9325], [0.0, 2.7965, 5.9325]]}, "structure_after_relaxing_A": {"symbols": ["O", "O", "O", "O", "O", "O", "O", "O", "O", "O", "O", "O", "Nb", "Nb", "Nb", "Sb", "K", "Ag", "K", "Ag"], "cell": [[5.593, 0.0, 0.0], [0.0, 5.593, 0.0], [0.002164, -0.001175, 7.937918]], "positions": [[1.350614, 1.448209, 7.815366], [4.141439, 1.346346, 0.023408], [1.453725, 4.245479, 7.91451], [4.24455, 4.143616, 0.122552], [0.081758, 0.083784, 1.984401], [2.664621, 2.73785, 1.987894], [1.347714, 1.454662, 4.102107], [4.145385, 1.348749, 3.943696], [1.449779, 4.243077, 3.994222], [4.24745, 4.137163, 3.83581], [5.513406, -0.084958, 5.953516], [2.930543, 2.853975, 5.950024], [-0.0, 0.0, -0.0], [2.7965, 2.7965, -0.0], [0.001082, -0.000587, 3.968959], [2.797582, 2.795913, 3.968959], [2.799332, -0.008765, 1.980177], [0.003735, 2.791059, 1.974823], [2.795832, 0.00759, 5.957741], [-0.001571, 2.800766, 5.963095]]}}, {"material": "NaNb₀.₅Sb₀.₅O₃", "is_an_ordered_model_of_an_alloy": true, "strains_along_the_cell_vectors_in_the_plane_percent": [2.45, 2.45], "principal_strains_in_the_plane_percent": [2.45, 2.45], "strain_along_the_growth_percent": -0.46, "mean_bonds_A": {"Nb–O": 1.992, "Sb–O": 1.989}, "mean_B_O_B_angles_degrees": {"in the plane": 161.7, "across the plane": 155.7}, "electronic_permittivity_r2scan": 4.39, "share_of_exact_exchange": 0.228, "orbitals_of_the_edges_r2scan": {"valence": {"O 2p": 0.998}, "conduction": {"O 2s": 0.146, "O 2p": 0.137, "Nb 5s": 0.006, "Nb 4d": 0.441, "Sb 5s": 0.268}}, "gap_eV": {"r²SCAN": 2.814, "HSE06": 3.81, "dielectric-dependent hybrid": 4.359, "that hybrid with spin–orbit coupling": 4.363}, "structure_before_relaxing_A": {"symbols": ["O", "O", "O", "O", "O", "O", "O", "O", "O", "O", "O", "O", "Nb", "Sb", "Sb", "Nb", "Na", "Na", "Na", "Na"], "cell": [[5.593, 0.0, 0.0], [0.0, 5.593, 0.0], [0.0, 0.0, 7.608486]], "positions": [[1.258425, 1.538075, -0.190217], [4.054925, 1.258425, 0.190217], [1.538075, 4.334575, -0.190217], [4.334575, 4.054925, 0.190217], [0.279643, 0.0, 1.902122], [2.516857, 2.7965, 1.902122], [1.258425, 1.538075, 3.99446], [4.054925, 1.258425, 3.614026], [1.538075, 4.334575, 3.99446], [4.334575, 4.054925, 3.614026], [-0.279643, 0.0, 5.706365], [3.076143, 2.7965, 5.706365], [0.0, 0.0, 0.0], [2.7965, 2.7965, 0.0], [0.0, 0.0, 3.804243], [2.7965, 2.7965, 3.804243], [2.7965, 0.0, 1.902122], [0.0, 2.7965, 1.902122], [2.7965, 0.0, 5.706365], [0.0, 2.7965, 5.706365]]}, "structure_after_relaxing_A": {"symbols": ["O", "O", "O", "O", "O", "O", "O", "O", "O", "O", "O", "O", "Nb", "Sb", "Sb", "Nb", "Na", "Na", "Na", "Na"], "cell": [[5.593, 0.0, 0.0], [0.0, 5.593, 0.0], [-0.003605, 0.0, 7.684188]], "positions": [[1.295582, 1.496183, 7.396969], [4.093379, 1.29953, 0.284899], [1.496017, 4.29347, 7.399289], [4.293813, 4.096817, 0.287219], [0.410441, 0.042451, 1.92516], [2.384256, 2.838951, 1.916935], [1.295076, 1.49697, 4.126993], [4.093884, 1.300317, 3.554875], [1.495511, 4.292683, 4.129313], [4.294319, 4.09603, 3.557195], [5.178954, -0.042451, 5.759029], [3.205139, 2.754049, 5.767254], [0.0, 0.0, 0.0], [2.7965, 2.7965, 0.0], [-0.001802, 0.0, 3.842094], [2.794698, 2.7965, 3.842094], [2.835899, -0.082381, 1.92083], [-0.041201, 2.714119, 1.921264], [2.753497, 0.082381, 5.763358], [0.037596, 2.878881, 5.762925]]}}], "superlattice": {"thicknesses_A": {"K₀.₅Ag₀.₅Nb₀.₇₅Sb₀.₂₅O₃": 21.8, "NaNb₀.₅Sb₀.₅O₃": 25.0}, "atoms_held": [1, 3, 6, 8, 11, 14, 17, 20, 23, 26, 29, 31, 34, 36, 39, 42, 45, 48, 51, 53, 56, 59, 63, 66, 70, 73, 76, 79, 82, 85, 89, 92, 95, 98, 102, 105, 108, 111, 115, 118], "structure_before_relaxing_A": {"symbols": ["O", "O", "O", "O", "O", "O", "O", "O", "O", "O", "O", "O", "O", "O", "O", "O", "O", "O", "O", "O", "O", "O", "O", "O", "O", "O", "O", "O", "O", "O", "O", "O", "O", "Nb", "Nb", "Nb", "Nb", "Nb", "Nb", "Nb", "Nb", "Sb", "Sb", "Sb", "K", "K", "K", "Ag", "Ag", "Ag", "K", "K", "Ag", "Ag", "Ag", "O", "O", "O", "O", "O", "O", "O", "O", "O", "O", "O", "O", "O", "O", "O", "O", "O", "O", "O", "O", "O", "O", "O", "O", "O", "O", "O", "O", "O", "O", "O", "O", "O", "O", "O", "O", "O", "O", "O", "Nb", "Nb", "Nb", "Sb", "Sb", "Sb", "Sb", "Sb", "Sb", "Sb", "Nb", "Nb", "Nb", "Na", "Na", "Na", "Na", "Na", "Na", "Na", "Na", "Na", "Na", "Na", "Na", "Na"], "cell": [[5.593, 0.0, 0.0], [0.0, 5.593, 0.0], [-0.005765, -0.003231, 46.802886]], "positions": [[1.342685, 1.446153, 46.680334], [1.350614, 1.448209, 7.815366], [1.352778, 1.447034, 15.753284], [4.143603, 1.345171, 7.961326], [4.145767, 1.343996, 15.899244], [1.445796, 4.243423, 46.779478], [1.453725, 4.245479, 7.91451], [1.455889, 4.244304, 15.852428], [4.246714, 4.142441, 8.06047], [4.248878, 4.141266, 15.998388], [0.081758, 0.083784, 1.984401], [0.083922, 0.082609, 9.922319], [0.086086, 0.081434, 17.860237], [2.664621, 2.73785, 1.987894], [2.666785, 2.736675, 9.925812], [2.668949, 2.7355, 17.86373], [1.347714, 1.454662, 4.102107], [1.349878, 1.453487, 12.040025], [1.352042, 1.452312, 19.977943], [4.145385, 1.348749, 3.943696], [4.147549, 1.347574, 11.881614], [4.149713, 1.346399, 19.819532], [1.449779, 4.243077, 3.994222], [1.451943, 4.241902, 11.93214], [1.454107, 4.240727, 19.870058], [4.24745, 4.137163, 3.83581], [4.249614, 4.135988, 11.773728], [4.251778, 4.134813, 19.711646], [5.513406, 5.508042, 5.953516], [5.51557, 5.506867, 13.891434], [2.930543, 2.853975, 5.950024], [2.932707, 2.8528, 13.887942], [2.934871, 2.851625, 21.82586], [-0.0, -0.0, 0.0], [0.002164, 5.591825, 7.937918], [0.004328, 5.59065, 15.875836], [2.798664, 2.795325, 7.937918], [2.800828, 2.79415, 15.875836], [0.001082, 5.592413, 3.968959], [0.003246, 5.591238, 11.906877], [0.00541, 5.590063, 19.844795], [2.797582, 2.795913, 3.968959], [2.799746, 2.794738, 11.906877], [2.80191, 2.793563, 19.844795], [2.799332, 5.584235, 1.980177], [2.801496, 5.58306, 9.918095], [2.80366, 5.581885, 17.856013], [0.003735, 2.791059, 1.974823], [0.005899, 2.789884, 9.912741], [0.008063, 2.788709, 17.850659], [2.795832, 0.00759, 5.957741], [2.797996, 0.006415, 13.895659], [5.591429, 2.800766, 5.963095], [0.000593, 2.799591, 13.901013], [0.002757, 2.798416, 21.838931], [1.304237, 1.492952, 23.463102], [1.300632, 1.492952, 31.14729], [1.297027, 1.492952, 38.831478], [4.098429, 1.296299, 24.03522], [4.094824, 1.296299, 31.719408], [4.091219, 1.296299, 39.403596], [4.093379, 1.29953, 0.284899], [1.504672, 4.290239, 23.465422], [1.501067, 4.290239, 31.14961], [1.497462, 4.290239, 38.833798], [4.298863, 4.093586, 24.03754], [4.295258, 4.093586, 31.721728], [4.291653, 4.093586, 39.405916], [4.293813, 4.096817, 0.287219], [0.415491, 0.03922, 25.675481], [0.411886, 0.03922, 33.359669], [0.408281, 0.03922, 41.043857], [2.389306, 2.83572, 25.667256], [2.385701, 2.83572, 33.351444], [2.382096, 2.83572, 41.035632], [1.300126, 1.493739, 27.877314], [1.296521, 1.493739, 35.561502], [1.292916, 1.493739, 43.24569], [4.098934, 1.297086, 27.305196], [4.095329, 1.297086, 34.989384], [4.091724, 1.297086, 42.673572], [1.500561, 4.289452, 27.879634], [1.496956, 4.289452, 35.563822], [1.493351, 4.289452, 43.24801], [4.299369, 4.092799, 27.307516], [4.295764, 4.092799, 34.991704], [4.292159, 4.092799, 42.675892], [5.187609, 5.547318, 21.825162], [5.184004, 5.547318, 29.50935], [5.180399, 5.547318, 37.193538], [5.176794, 5.547318, 44.877726], [3.210189, 2.750818, 29.517575], [3.206584, 2.750818, 37.201763], [3.202979, 2.750818, 44.885951], [0.00505, 5.589769, 23.750321], [0.001445, 5.589769, 31.434509], [-0.00216, 5.589769, 39.118697], [2.80155, 2.793269, 23.750321], [2.797945, 2.793269, 31.434509], [2.79434, 2.793269, 39.118697], [2.7965, 2.7965, -0.0], [0.003248, 5.589769, 27.592415], [-0.000357, 5.589769, 35.276603], [-0.003962, 5.589769, 42.960791], [2.799748, 2.793269, 27.592415], [2.796143, 2.793269, 35.276603], [2.792538, 2.793269, 42.960791], [2.840949, 5.507388, 25.671151], [2.837344, 5.507388, 33.355339], [2.833739, 5.507388, 41.039527], [5.556849, 2.710888, 25.671585], [5.553244, 2.710888, 33.355773], [5.549639, 2.710888, 41.039961], [2.762152, 0.07915, 21.829491], [2.758547, 0.07915, 29.513679], [2.754942, 0.07915, 37.197867], [2.751337, 0.07915, 44.882055], [0.042646, 2.87565, 29.513246], [0.039041, 2.87565, 37.197434], [0.035436, 2.87565, 44.881622]]}, "structure_after_relaxing_A": {"symbols": ["O", "O", "O", "O", "O", "O", "O", "O", "O", "O", "O", "O", "O", "O", "O", "O", "O", "O", "O", "O", "O", "O", "O", "O", "O", "O", "O", "O", "O", "O", "O", "O", "O", "Nb", "Nb", "Nb", "Nb", "Nb", "Nb", "Nb", "Nb", "Sb", "Sb", "Sb", "K", "K", "K", "Ag", "Ag", "Ag", "K", "K", "Ag", "Ag", "Ag", "O", "O", "O", "O", "O", "O", "O", "O", "O", "O", "O", "O", "O", "O", "O", "O", "O", "O", "O", "O", "O", "O", "O", "O", "O", "O", "O", "O", "O", "O", "O", "O", "O", "O", "O", "O", "O", "O", "O", "Nb", "Nb", "Nb", "Sb", "Sb", "Sb", "Sb", "Sb", "Sb", "Sb", "Nb", "Nb", "Nb", "Na", "Na", "Na", "Na", "Na", "Na", "Na", "Na", "Na", "Na", "Na", "Na", "Na"], "cell": [[5.593, 0.0, 0.0], [0.0, 5.593, 0.0], [-0.005765, -0.003231, 46.802886]], "positions": [[1.352431, 1.448868, 46.571813], [1.350614, 1.448209, 7.815366], [1.302168, 1.512648, 15.705737], [4.143603, 1.345171, 7.961326], [4.117354, 1.360866, 15.934452], [1.512659, 4.278615, 46.61834], [1.453725, 4.245479, 7.91451], [1.490885, 4.309633, 15.847165], [4.246714, 4.142441, 8.06047], [4.254291, 4.155351, 16.029192], [0.162615, 0.069215, 1.990388], [0.083922, 0.082609, 9.922319], [0.150263, 0.128536, 17.863625], [2.46539, 2.740919, 1.992697], [2.666785, 2.736675, 9.925812], [2.552289, 2.730547, 17.876368], [1.345245, 1.451098, 4.152251], [1.349878, 1.453487, 12.040025], [1.357745, 1.458967, 20.107924], [4.141919, 1.356577, 3.887835], [4.147549, 1.347574, 11.881614], [4.106536, 1.277807, 19.75445], [1.441457, 4.241831, 4.052061], [1.451943, 4.241902, 11.93214], [1.55229, 4.307669, 20.013595], [4.230483, 4.143728, 3.80267], [4.249614, 4.135988, 11.773728], [4.346328, 4.051213, 19.556203], [5.487947, 5.513559, 5.952917], [5.51557, 5.506867, 13.891434], [2.962467, 2.848629, 5.948512], [2.932707, 2.8528, 13.887942], [3.234743, 2.875139, 21.788973], [0.004824, 0.009754, 0.019087], [0.002164, 5.591825, 7.937918], [0.013144, 5.481781, 15.886651], [2.798664, 2.795325, 7.937918], [2.780532, 2.694764, 15.874227], [0.007054, 5.589769, 3.969585], [0.003246, 5.591238, 11.906877], [-0.003186, 5.586741, 19.848768], [2.789711, 2.794935, 3.968589], [2.799746, 2.794738, 11.906877], [2.818766, 2.791201, 19.847378], [2.797012, 5.566642, 1.99102], [2.801496, 5.58306, 9.918095], [2.807413, 5.544769, 17.86647], [-0.007269, 2.781123, 2.002236], [0.005899, 2.789884, 9.912741], [0.006617, 2.736171, 17.860343], [2.799304, 0.008623, 5.962534], [2.797996, 0.006415, 13.895659], [5.587013, 2.800184, 5.965794], [0.000593, 2.799591, 13.901013], [0.049313, 2.828881, 21.780763], [1.303308, 1.518425, 23.417609], [1.300632, 1.492952, 31.14729], [1.291381, 1.497598, 38.82999], [4.080316, 1.285872, 23.956318], [4.094824, 1.296299, 31.719408], [4.084439, 1.288797, 39.399973], [4.13597, 1.31645, 0.152742], [1.553615, 4.339651, 23.512739], [1.501067, 4.290239, 31.14961], [1.502848, 4.294755, 38.844181], [4.310881, 4.096166, 24.049115], [4.295258, 4.093586, 31.721728], [4.29857, 4.086316, 39.40699], [4.324838, 4.066101, 0.27658], [0.395734, 0.087671, 25.662555], [0.411886, 0.03922, 33.359669], [0.396445, 0.058666, 41.045911], [2.411743, 2.807166, 25.647424], [2.385701, 2.83572, 33.351444], [2.392187, 2.822399, 41.039842], [1.285415, 1.512933, 27.870547], [1.296521, 1.493739, 35.561502], [1.272487, 1.512904, 43.256342], [4.082876, 1.285172, 27.31072], [4.095329, 1.297086, 34.989384], [4.071777, 1.272739, 42.71914], [1.514712, 4.30771, 27.844676], [1.496956, 4.289452, 35.563822], [1.519524, 4.313678, 43.221914], [4.312987, 4.08288, 27.29618], [4.295764, 4.092799, 34.991704], [4.313876, 4.07106, 42.681355], [5.281648, 5.484926, 21.792833], [5.192347, 5.540022, 29.50448], [5.180399, 5.547318, 37.193538], [5.228489, 5.497378, 44.888307], [3.202467, 2.757895, 29.511423], [3.206584, 2.750818, 37.201763], [3.153141, 2.797554, 44.897885], [0.000564, 5.574281, 23.73015], [0.001445, 5.589769, 31.434509], [-0.004005, 5.589887, 39.119552], [2.80272, 2.800319, 23.719692], [2.797945, 2.793269, 31.434509], [2.794543, 2.791341, 39.120653], [2.815197, 2.797595, 0.030542], [0.001897, 5.593686, 27.583489], [-0.000357, 5.589769, 35.276603], [-2.8e-05, 5.586962, 42.965108], [2.80107, 2.793075, 27.580763], [2.796143, 2.793269, 35.276603], [2.789983, 2.796366, 42.970078], [2.827852, 5.513008, 25.65591], [2.837344, 5.507388, 33.355339], [2.830385, 5.503582, 41.04713], [5.565977, 2.688198, 25.666417], [5.553244, 2.710888, 33.355773], [5.553635, 2.699667, 41.045625], [2.777424, 0.04845, 21.797925], [2.758745, 0.080882, 29.506918], [2.754942, 0.07915, 37.197867], [2.773099, 0.06918, 44.876013], [0.041773, 2.883539, 29.509059], [0.039041, 2.87565, 37.197434], [0.021652, 2.879324, 44.916068]]}}, "run_times": ["r²SCAN relaxation of a strained layer in the DFT code, 4 runs (20 atoms): 24 to 105 s each on 16 vCPUs (AMD EPYC).", "r²SCAN bands and permittivity of a strained layer in the DFT code, 2 runs (20 atoms): 60 to 213 s each on 16 vCPUs (AMD EPYC).", "r²SCAN, HSE06, dielectric-dependent hybrid and spin–orbit levels of a strained layer in the DFT code, 2 runs (20 atoms): 86 to 181 s each on 16 vCPUs (AMD EPYC).", "r²SCAN relaxation of the superlattice (120 atoms): 322 s on 16 vCPUs (AMD EPYC)."]}